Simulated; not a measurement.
{"formula": "AgTeO3", "space_group": "P2_1/c", "property": "band gap", "method": {"name": "HSE06, without phonons or spin–orbit coupling, but for the values that name the coupling", "program": "dft", "known_error": "In our tests on 80 compounds of Cu or Ag, HSE06 missed the measured gap by 0.35 eV on average, and was usually too narrow."}, "notes": ["HSE06's band edges were sought on its k-mesh, at points where the ground state's bands lie at or near their edges, and where its own levels pointed to a narrower gap. So a place that symmetry doesn't fix is usually taken from those bands, and is only rough.", "The change that spin–orbit coupling makes to the gap is from HSE06 made self-consistent with it.", "Coordinates of k are in the reciprocal axes of the conventional cell."], "structure": {"cell": {"a": 5.963, "b": 11.628, "c": 9.058, "beta": 118.91}, "sites": [["Ag", "4e", 0.0689, 0.1749, 0.2188], ["Ag", "4e", 0.1051, 0.6427, 0.0351], ["Te", "4e", 0.4092, 0.1242, 0.0071], ["Te", "4e", 0.4282, 0.5747, 0.8128], ["O", "4e", 0.0894, 0.1871, 0.9395], ["O", "4e", 0.2743, 0.042, 0.4841], ["O", "4e", 0.2745, 0.5367, 0.445], ["O", "4e", 0.3597, 0.1459, 0.7751], ["O", "4e", 0.3884, 0.7399, 0.915], ["O", "4e", 0.4785, 0.0891, 0.2362]], "relaxed_in": "r²SCAN", "starting_structure": "a calculated one from the Materials Project"}, "values": {"band_gap_eV": 3.35, "gap_type": "indirect", "valence_top_at": "Γ", "conduction_bottom_at": "near k = (0.19, 0, −0.37)", "least_direct_gap_eV": 3.39, "least_direct_gap_at": "near k = (0, 0.33, 0)", "band_gap_with_spin_orbit_eV": 3.31, "least_direct_gap_with_spin_orbit_eV": 3.36}, "ground_state": {"method": "r²SCAN", "program": "dft", "energy_above_hull_meV_per_atom": 0, "band_gap_eV": 2.3, "band_gap_with_spin_orbit_eV": 2.25, "magnetic_order": "none"}, "notes_on_the_results": {"notes": ["At their nearest, the two edges' k-points lie 0.27 Å⁻¹ apart."]}, "run_times": {"this_property": ["HSE06 single point with band energies (40 atoms, 24 k-points, bands at 6 k-points): 29 s on 32 vCPUs (AMD EPYC).", "HSE06 single point with band energies (40 atoms, 8 k-points, bands at 2 k-points): 54 s on 16 vCPUs (Intel Xeon).", "HSE06+SOC single point with band energies (40 atoms, 8 k-points, bands at 2 k-points): 2.4 min on 32 vCPUs (AMD EPYC).", "Together these used 1.8 vCPU-hours."]}}